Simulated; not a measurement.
{"formula": "SrTiTeO6", "space_group": "P-31c", "property": "elastic stiffness", "method": {"name": "r²SCAN, from the stresses under strains of about 1% with the atoms relaxed, at 0 K", "program": "dft", "known_error": "In our tests of r²SCAN on semiconductors and insulators without moments, the bulk modulus was typically 6% from the measured one (167 crystals), and the shear modulus 4%, mostly too high (57)."}, "notes": ["The constants are the independent ones, in Voigt's notation, with x along a and y in the plane of a and b.", "The first three moduli are a polycrystal's, as Hill's means of Reuss's and Voigt's bounds, and they give the sound speeds and the Debye temperature. The hydrostatic bulk modulus is a single crystal's, in the limit of zero pressure. The minimum conductivity is Cahill's estimate of what vibrations alone would carry in the same solid fully disordered, at high temperature, and isn't the crystal's.", "An elastically stable crystal can still have unstable vibrations.", "The values leave out spin–orbit coupling.", "The remaining notes are on the crystal's structure and ground state.", "In a wide-gap oxide of Ti, V, Nb, Ta, Mo or W, the gap in r²SCAN is typically 0 to 15% below the measured edge of absorption, by our tests."], "values": {"bulk_modulus_GPa": 103, "shear_modulus_GPa": 47.4, "young_modulus_GPa": 123, "poisson_ratio": 0.3, "elastically_stable": true, "elastic_constants_GPa": {"C11": 231, "C12": 114, "C13": 54.8, "C33": 111, "C44": 41.5, "C15": 18.3}, "density_g_per_cm3": 4.76, "hydrostatic_bulk_modulus_GPa": 92.8, "bulk_modulus_bounds_GPa": [92.8, 113], "shear_modulus_bounds_GPa": [43.0, 51.8], "universal_anisotropy_index": 1.2, "bulk_over_shear_modulus": 2.18, "young_moduli_along_x_y_z_GPa": [151, 151, 93.5], "linear_compressibilities_along_x_y_z_per_TPa": [1.74, 1.74, 7.3], "longitudinal_sound_speed_km_per_s": 5.91, "transverse_sound_speed_km_per_s": 3.16, "mean_sound_speed_km_per_s": 3.52, "debye_temperature_K": 436, "minimum_lattice_thermal_conductivity_W_per_m_K": 1.2}, "structure": {"cell": {"a": 5.198, "c": 10.709}, "sites": [["Sr", "2b", 0, 0, 0], ["Ti", "2c", "1/3", "2/3", 0.25], ["Te", "2d", "2/3", "1/3", 0.25], ["O", "12i", 0.006, 0.3852, 0.649]], "relaxed_in": "r²SCAN", "starting_structure": "a calculated one from the Alexandria database"}, "ground_state": {"method": "r²SCAN", "program": "dft", "energy_above_hull_meV_per_atom": 0, "magnetic_order": "none"}, "run_times": {"this_property": ["r²SCAN relaxation in a fixed cell for the elastic constants, 5 runs (18 atoms, 75 k-points): from 7 s (1 step) to 17 s (4 steps) on 16 vCPUs (AMD EPYC), summing to 67 s."]}}